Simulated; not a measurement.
{"formula": "KLiTe", "space_group": "P4/nmm", "property": "barrier to an ion's migration", "of": {"ion": "Li", "charge": 1, "mechanism": "interstitial", "path": "the easiest that leads in all three directions"}, "method": {"name": "r²SCAN+rVV10 in a supercell, on paths from nudged elastic bands in the learned potential PET-MAD", "program": "The DFT code, with UPET 0.3.1 and ASE 3.30 for the paths", "known_error": "For insulators' own interstitials we have compared only four barriers with measurements, and plain r²SCAN was 0.2 to 0.4 eV too low for F in three fluorites, and 0.06 for Ag in AgBr."}, "notes": ["The barrier is the least energy, above the lowest form of one isolated interstitial, at which the hops that were found join into one network in three directions. The energy to make the interstitial, its binding to other defects, and zero-point motion are left out.", "The supercell has 48 atoms and repeats every 12.3 Å, with the crystal's lattice held. The interstitial is made by adding Li⁺, against a uniform background charge, so no polaron goes with it.", "The potential's own figures, the hops' lengths, the neighbours at the saddle and the size corrections come from structures that the learned potential PET-MAD relaxed and DFT didn't. The potential was trained on r²SCAN, and has no notion of charge.", "Each energy has its own size correction, for the strain between the defect and its periodic copies, which the potential finds in a cell of 288 atoms.", "The search follows a limited number of forms and hops, and can miss a lower path.", "Fixed settings of the search for hops, unless a run says otherwise: BFGS relaxes the defect's forms to 0.015 eV/Å or for 150 steps, whichever comes first. Each hop is first relaxed halfway along, in up to 5 of the roomiest ways past the atoms in between. Only hops that may bear on a barrier, and a few more, get a band, by one of those ways. Another way gets one only if its middle lies below that band's top, so a lower way can be missed. A band starts with 5 to 9 images between its ends, and has springs of 1 eV/Å² and the improved tangent. FIRE moves it to 0.3 eV/Å or for 25 steps, and then, with its top image climbing and looser limits for the others, to 0.04 eV/Å or for 80 steps. A band that passes a resting place is split there. A top image that hasn't settled is then moved on its own, by BFGS. A hop is given up if its ends relax to other places, if over 0.12 eV/Å is left on its top image, or if an atom jumps over 2.2 Å between images. In a larger cell BFGS relaxes each form and saddle to 0.01 eV/Å or for 110 steps, with a saddle kept from moving along its unstable mode, or along its band if none is found. It counts as lost there if its fastest atom's distance to one of its 4 nearest neighbours changes by over 0.3 Å. Any band still running 120 minutes into the search is stopped, and so is any relaxation at 180 minutes.", "Fixed settings of the denser bands in PET-MAD: up to 12 hops that still have no saddle, and may decide the easiest path or the barrier that was asked for, get such bands from two starts, and keep the lower. Those have 7 to 35 images between their ends, whatever number the run has set, and springs of 5 eV/Å². FIRE moves them whole for up to 250 steps, and only then do their top images climb, by BFGS. They are given up 220 minutes into the search, and in this potential the search's other two limits on time are 180 minutes longer than usual.", "Fixed settings of DFT's correction of a hop: it takes up to 10 quasi-Newton steps, which start from the potential's force constants and move no atom over 0.2 Å. They end once the next is predicted to change the energy by under 0.02 eV, or 0.06 after the last that is allowed, and that change is added. A saddle whose first forces reach 0.15 eV/Å (rms) is also tested by a step off it, if any step is left.", "The values leave out spin–orbit coupling.", "The remaining notes are on the crystal's structure and ground state.", "The gap in r²SCAN+rVV10 is typically 20 to 30% too narrow, by our tests.", "With spin–orbit coupling a gap in r²SCAN+rVV10 is usually too narrow, so it needn't be nearer the real one than the gap without."], "caution": "The crystal's structure or ground state is in some doubt; see the notes after the results.", "values": {"barrier_in_all_three_directions_eV": 0.58, "hops_calculated_in_DFT": [{"between": "form B and form B", "atoms_move_by_Å": [1.75, 1.75], "saddle_above_the_lowest_form_eV": 0.47}, {"between": "form A and form B", "length_Å": 3.27, "direction": "in the bc plane", "saddle_above_the_lowest_form_eV": 0.58}], "neighbours_of_the_moving_ion": {"at_the_limiting_saddle": "2 Te at 2.53 Å, 1 K at 2.75 Å and 1 Li at 2.43 Å", "nearest_other_atom_there": "K at 3.41 Å", "nearest_Te_there_had_they_not_moved": "2.54 Å"}, "size_correction_in_the_barrier_eV": 0.04, "by_the_learned_potential_alone": {"barrier_in_all_three_directions_eV": 0.49, "energies_along_the_limiting_hop_without_size_correction_eV": [0.0, 0.06, 0.15, 0.25, 0.39, 0.45, 0.36, 0.26, 0.22], "limiting_hop_bows_by_Å": 0.4}}, "structure": {"origin_choice": 2, "cell": {"a": 4.806, "c": 7.647}, "sites": [["K", "2c", 0.25, 0.25, 0.3355], ["Li", "2a", 0.75, 0.25, 0], ["Te", "2c", 0.25, 0.25, 0.7999]], "relaxed_in": "r²SCAN+rVV10", "starting_structure": "a measured one from the Crystallography Open Database"}, "ground_state": {"method": "r²SCAN+rVV10", "program": "dft", "energy_above_hull_meV_per_atom": 0, "magnetic_order": "none"}, "notes_on_the_results": {"notes": ["As the potential relaxes it, without DFT, the interstitial can rest in several forms. Form A is at (0.25, 0.75, 0.50), with 4 Te at 3.02 to 3.06 Å and 4 K at 3.06 Å. Form B, which is 0.25 eV higher, is at (0.06, 0.25, 0.12), with 3 Te at 2.63 to 2.73 Å, 1 K at 2.66 Å and 1 Li at 2.28 Å.", "For the lowest interstitial, the limiting saddle and the other saddle, DFT's energy is that of a structure which the potential relaxed and DFT didn't, since DFT's forces on it were already small. The path also needs 1 other kind of hop, with a lower saddle, which this calculation left to the potential.", "On the potential's interstitial and saddle, r²SCAN+rVV10 found forces of 0.02 eV/Å (rms), for which the change from relaxing, under 0.02 eV, was only estimated.", "Of 22 candidate hops, the potential has a finished band for 18. The search dropped 3 of the 22 beforehand, for lying over about 5 eV halfway or for sliding to another resting place. With no correction for the cell's size, it has the limiting hop's top at 0.45 eV. The lowest hops that this calculation left to the potential are one from form B to form B, in which 2 atoms move together, by 1.75 and 1.75 Å, with its top at 0.23 eV; one from form B to form B, in which 2 atoms move together, by 2.71 and 1.75 Å, at 0.28 eV; one from form B to form B, of 1.26 Å along ⟨110⟩, at 0.28 eV. Those with no finished band include one from form B to form B, of 3.05 Å, whose roughly relaxed middle lies at 0.78 eV.", "The easiest path, which crosses the crystal in the ab plane, takes 0.40 eV, by a calculation that rests partly on structures which only the potential relaxed.", "In the supercell the potential has 0.28 eV for the saddle that limits its own easiest path, and on the same structures, with no atom moved, a second potential, PET-OMat, has 0.28 eV.", "The remaining notes are on the crystal's structure and ground state.", "Learned potentials relaxed some other structures of this formula and put them higher, and DFT didn't calculate them, so one may still be lower."]}, "run_times": {"this_property": ["The learned potential PET-MAD, relaxations and nudged elastic bands for an interstitial's hops, then single points of the smaller cell in PET-OMat (49 atoms, at least 18 paths, minima and saddles relaxed again with 289 atoms): 7.1 min on 16 vCPUs (AMD EPYC).", "The learned potential PET-MAD, finite-difference Hessian to precondition DFT's steps, 3 runs (49 atoms): 38 to 43 s each on 4 vCPUs (AMD EPYC), summing to 2.1 min.", "r²SCAN+rVV10 single point, 3 runs (49 atoms, 1 k-point, charged cell): 21 to 24 s each on 4 vCPUs (AMD EPYC), summing to 67 s.", "Together these used 2.1 vCPU-hours."]}}